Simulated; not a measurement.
{"formula": "Zr2Zn3In", "space_group": "Fmmm", "property": "electric field gradients and quadrupole couplings", "method": {"name": "r²SCAN", "program": "dft", "known_error": "In our tests on 74 crystals, 83 quadrupole couplings of various elements lay typically 10% from the measured ones, and within 25% four times in five, though small ones can be far off."}, "notes": ["The gradients are for atoms at rest. Vzz is the tensor's principal value of largest size. A coupling is the size of eQVzz/h, for the isotope's tabulated quadrupole moment Q (Stone, IAEA, INDC(NDS)-0833, 2021). A site's number counts its element's sites in the structure's order.", "Spin–orbit coupling is left out, which can move the gradients at and beside In. In our tests it moved some heavy elements' by next to nothing, and Bi's in Bi₂Se₃ by over half."], "caution": "Some of these results are doubtful; see the notes after them.", "values": {"sites": {"Zr1": {"Vzz_1e21_V_per_m2": -12.0, "asymmetry": 0.0, "isotope": "91Zr", "quadrupole_coupling_size_MHz": 51.1, "highest_NQR_line_MHz": 15.3}, "Zr2": {"Vzz_1e21_V_per_m2": -12.3, "asymmetry": 0.01, "isotope": "91Zr", "quadrupole_coupling_size_MHz": 52.3, "highest_NQR_line_MHz": 15.7}, "Zn1": {"Vzz_1e21_V_per_m2": 4.49, "asymmetry": 0.28, "isotope": "67Zn", "quadrupole_coupling_size_MHz": 13.2, "highest_NQR_line_MHz": 3.91}, "Zn2": {"Vzz_1e21_V_per_m2": 4.13, "asymmetry": 0.26, "isotope": "67Zn", "quadrupole_coupling_size_MHz": 12.2, "highest_NQR_line_MHz": 3.61}, "In": {"Vzz_1e21_V_per_m2": 8.12, "asymmetry": 0.08, "Vzz_axis": "along a", "isotope": "115In", "quadrupole_coupling_size_MHz": 152, "highest_NQR_line_MHz": 25.2}}}, "structure": {"cell": {"a": 6.497, "b": 8.834, "c": 15.29}, "sites": [["Zr", "8f", 0.25, 0.25, 0.25], ["Zr", "8g", 0.2441, 0, 0], ["Zn", "8i", 0, 0, 0.1619], ["Zn", "16m", 0, 0.2428, 0.0806], ["In", "8i", 0, 0, 0.3342]], "relaxed_in": "r²SCAN", "starting_structure": "a calculated one from the Alexandria database"}, "ground_state": {"method": "r²SCAN", "program": "dft", "energy_above_hull_meV_per_atom": 27, "magnetic_order": "none"}, "notes_on_the_results": {"notes": ["By Löwdin's projections, In's p orbital along the axis of Vzz holds 1.04 electrons, and the two across it 1.07 each on average. These counts move charge from anions to cations, so they compare only between sites with like neighbours, and to about 0.03 electron. In our tests an imbalance of under 0.2 electron followed the gradient poorly.", "At Zr1, Zr2, Zn1 and Zn2, a coarser mesh of k-points may change the gradient by up to a quarter, or by 0.04 × 10²¹ V/m² where it is small."]}, "run_times": {"this_property": ["r²SCAN single point with electric field gradients (12 atoms, 1,024 k-points): 15 s on 16 vCPUs (AMD EPYC).", "r²SCAN single point with electric field gradients (12 atoms, 384 k-points): 32 s on 4 vCPUs (AMD EPYC).", "r²SCAN single point (12 atoms, 384 k-points): 49 s on 4 vCPUs (AMD EPYC).", "Together these used 9.4 vCPU-minutes."]}}